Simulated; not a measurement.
{"series": "H that takes the H off one passivated site (at H183, a dangling bond on C, backed by three C (a C on a Si site of the top layer)) in a stack of SiO₂ on the polar faces of 4H-SiC (model 4), by that H", "what_changes": "that H", "about": "These values are gathered from the members' own records, and the series may have further members that aren't given here. A pair of members is compared in the methods that have both. The methods disagree on it if two put it in opposite orders, each by more than any stated margin, and it's otherwise too close to tell if one is within that margin. Signs are counted likewise. A percentage is null where the mean size is within the margin. Agreement between methods doesn't show that they're right.", "quantities": [{"quantity": "the barrier from the start, in eV", "methods_and_checks": ["Plane-wave PAW DFT, with waves that fade out about a cutoff of 510 eV and end at 561, the one k-point (¼, ¼, ¼) and 0.01 eV of Gaussian smearing. A learned potential proposed each route, and r²SCAN and HSE06 each relaxed its ends and its elastic band, unless a member's note says otherwise. The other hybrids are single points on HSE06's path, and the other functionals on r²SCAN's. Each member has its own lowest route, so the partner atoms can differ, as well as what the series changes. A route has a start and an end. Each is this route's own local minimum, with the reactants or the products side by side, and their lowest form can lie well under it. A site alone was relaxed once from the clean stack's structure, with no search for lower forms. Against 10 measured activation energies of H₂'s reaction with dangling bonds and of the H's loss, with zero-point terms, HSE06 was 0.35 eV off on average (16% of their size). That missed our marks, but beat predicting no change between like cases. The others' mean misses were: HISS 0.36 eV (17%), r²SCAN 0.39 eV (18%). At the Si and Ge of a channel, its barriers counted from H₂ in the gas were on average 0.33 eV too low (21%), and its energies to free an H atom 0.48 eV too high (18%). Some of the measured barriers count from H₂ dissolved in the oxide, which could move that first error by 0.1 eV (6%) either way. Those are all in Si, SiGe, SiC or SiO₂, and no other material's, passivant's or step's energy was checked. For SiO₂ on the polar faces of 4H-SiC (model 4), the HSE06 barrier for holes from 4H-SiC into amorphous SiO₂, at its (0001) face, is 0.30 eV (11%) under the median of 4 laboratories' measurements, which span 1.1 eV. For SiO₂ on the polar faces of 4H-SiC (model 4), the HSE06 barrier for electrons from the valence edge of 4H-SiC into amorphous SiO₂, at its (0001) face, is 1.05 eV (18%) under one laboratory's measurement."], "members": [{"member": "H in a bond of the channel, with the charge +1", "note": "The step is C–H + H in a bond of the channel → bare C + H₂, in a cell of charge +1. In HSE06 and r²SCAN H282 starts on C155 alone, and not midway in a bond. In r²SCAN another route's start, with the reactants placed otherwise, lies 0.06 eV under this one's, so the barrier from there is that much higher.", "HSE06": 1.76, "HISS": 1.88, "r²SCAN": 1.87}, {"member": "H in a bond of the channel, with the charge −1", "note": "The step is C–H + H in a bond of the channel → bare C + H₂, in a cell of charge −1. In HSE06 and r²SCAN H282 starts on Si172 alone, and not midway in a bond.", "HSE06": 1.78, "HISS": 1.97, "r²SCAN": 1.65}, {"member": "a proton on an anion", "note": "The step is C–H + H on an anion → bare C + H₂, in a cell of charge +1. In r²SCAN another route's start, with the reactants placed otherwise, lies 0.26 eV under this one's, so the barrier from there is that much higher.", "HSE06": 2.03, "HISS": 2.24, "r²SCAN": 1.81}], "agreement": {"margin": 0.05, "all methods": {"on_each_member's_sign": {"agree": 3, "disagree": 0}, "on_each_pair's_order": {"agree": 1, "disagree": 2}}, "HISS against HSE06": {"on_each_member's_sign": {"agree": 3, "disagree": 0}, "on_each_pair's_order": {"agree": 2, "disagree": 0, "too_close_to_tell": 1}, "mean_difference": 0.173, "mean_absolute_difference_as_percent_of_the_mean_size": 9.3, "mean_absolute_difference_in_changes_between_members_as_percent_of_their_mean_size": 33.3}, "r²SCAN against HSE06": {"on_each_member's_sign": {"agree": 3, "disagree": 0}, "on_each_pair's_order": {"agree": 1, "disagree": 1, "too_close_to_tell": 1}, "mean_difference": -0.08, "mean_absolute_difference_as_percent_of_the_mean_size": 8.3, "mean_absolute_difference_in_changes_between_members_as_percent_of_their_mean_size": 122.2}}}, {"quantity": "the reverse barrier, in eV", "methods_and_checks": ["Plane-wave PAW DFT, with waves that fade out about a cutoff of 510 eV and end at 561, the one k-point (¼, ¼, ¼) and 0.01 eV of Gaussian smearing. A learned potential proposed each route, and r²SCAN and HSE06 each relaxed its ends and its elastic band, unless a member's note says otherwise. The other hybrids are single points on HSE06's path, and the other functionals on r²SCAN's. Each member has its own lowest route, so the partner atoms can differ, as well as what the series changes. A route has a start and an end. Each is this route's own local minimum, with the reactants or the products side by side, and their lowest form can lie well under it. A site alone was relaxed once from the clean stack's structure, with no search for lower forms. Against 10 measured activation energies of H₂'s reaction with dangling bonds and of the H's loss, with zero-point terms, HSE06 was 0.35 eV off on average (16% of their size). That missed our marks, but beat predicting no change between like cases. The others' mean misses were: HISS 0.36 eV (17%), r²SCAN 0.39 eV (18%). At the Si and Ge of a channel, its barriers counted from H₂ in the gas were on average 0.33 eV too low (21%), and its energies to free an H atom 0.48 eV too high (18%). Some of the measured barriers count from H₂ dissolved in the oxide, which could move that first error by 0.1 eV (6%) either way. Those are all in Si, SiGe, SiC or SiO₂, and no other material's, passivant's or step's energy was checked. For SiO₂ on the polar faces of 4H-SiC (model 4), the HSE06 barrier for holes from 4H-SiC into amorphous SiO₂, at its (0001) face, is 0.30 eV (11%) under the median of 4 laboratories' measurements, which span 1.1 eV. For SiO₂ on the polar faces of 4H-SiC (model 4), the HSE06 barrier for electrons from the valence edge of 4H-SiC into amorphous SiO₂, at its (0001) face, is 1.05 eV (18%) under one laboratory's measurement."], "members": [{"member": "H in a bond of the channel, with the charge +1", "note": "The step is C–H + H in a bond of the channel → bare C + H₂, in a cell of charge +1. In HSE06 and r²SCAN H282 starts on C155 alone, and not midway in a bond. In r²SCAN another route's start, with the reactants placed otherwise, lies 0.06 eV under this one's, so the barrier from there is that much higher.", "HSE06": 0.84, "HISS": 0.78, "r²SCAN": 1.0}, {"member": "H in a bond of the channel, with the charge −1", "note": "The step is C–H + H in a bond of the channel → bare C + H₂, in a cell of charge −1. In HSE06 and r²SCAN H282 starts on Si172 alone, and not midway in a bond.", "HSE06": 0.45, "HISS": 0.47, "r²SCAN": 0.5}, {"member": "a proton on an anion", "note": "The step is C–H + H on an anion → bare C + H₂, in a cell of charge +1. In r²SCAN another route's start, with the reactants placed otherwise, lies 0.26 eV under this one's, so the barrier from there is that much higher.", "HSE06": 0.96, "HISS": 1.05, "r²SCAN": 0.99}], "agreement": {"margin": 0.05, "all methods": {"on_each_member's_sign": {"agree": 3, "disagree": 0}, "on_each_pair's_order": {"agree": 2, "disagree": 0, "too_close_to_tell": 1}}, "HISS against HSE06": {"on_each_member's_sign": {"agree": 3, "disagree": 0}, "on_each_pair's_order": {"agree": 3, "disagree": 0}, "mean_difference": 0.0167, "mean_absolute_difference_as_percent_of_the_mean_size": 7.6, "mean_absolute_difference_in_changes_between_members_as_percent_of_their_mean_size": 29.4}, "r²SCAN against HSE06": {"on_each_member's_sign": {"agree": 3, "disagree": 0}, "on_each_pair's_order": {"agree": 2, "disagree": 0, "too_close_to_tell": 1}, "mean_difference": 0.08, "mean_absolute_difference_as_percent_of_the_mean_size": 10.7, "mean_absolute_difference_in_changes_between_members_as_percent_of_their_mean_size": 25.5}}}, {"quantity": "the reaction energy, in eV", "methods_and_checks": ["Plane-wave PAW DFT, with waves that fade out about a cutoff of 510 eV and end at 561, the one k-point (¼, ¼, ¼) and 0.01 eV of Gaussian smearing. A learned potential proposed each route, and r²SCAN and HSE06 each relaxed its ends and its elastic band, unless a member's note says otherwise. The other hybrids are single points on HSE06's path, and the other functionals on r²SCAN's. Each member has its own lowest route, so the partner atoms can differ, as well as what the series changes. A route has a start and an end. Each is this route's own local minimum, with the reactants or the products side by side, and their lowest form can lie well under it. A site alone was relaxed once from the clean stack's structure, with no search for lower forms. Against 10 measured activation energies of H₂'s reaction with dangling bonds and of the H's loss, with zero-point terms, HSE06 was 0.35 eV off on average (16% of their size). That missed our marks, but beat predicting no change between like cases. The others' mean misses were: HISS 0.36 eV (17%), r²SCAN 0.39 eV (18%). At the Si and Ge of a channel, its barriers counted from H₂ in the gas were on average 0.33 eV too low (21%), and its energies to free an H atom 0.48 eV too high (18%). Some of the measured barriers count from H₂ dissolved in the oxide, which could move that first error by 0.1 eV (6%) either way. Those are all in Si, SiGe, SiC or SiO₂, and no other material's, passivant's or step's energy was checked. For SiO₂ on the polar faces of 4H-SiC (model 4), the HSE06 barrier for holes from 4H-SiC into amorphous SiO₂, at its (0001) face, is 0.30 eV (11%) under the median of 4 laboratories' measurements, which span 1.1 eV. For SiO₂ on the polar faces of 4H-SiC (model 4), the HSE06 barrier for electrons from the valence edge of 4H-SiC into amorphous SiO₂, at its (0001) face, is 1.05 eV (18%) under one laboratory's measurement."], "members": [{"member": "H in a bond of the channel, with the charge +1", "note": "The step is C–H + H in a bond of the channel → bare C + H₂, in a cell of charge +1. In HSE06 and r²SCAN H282 starts on C155 alone, and not midway in a bond. In r²SCAN another route's start, with the reactants placed otherwise, lies 0.06 eV under this one's, so the barrier from there is that much higher.", "HSE06": 0.92, "HISS": 1.09, "r²SCAN": 0.87}, {"member": "H in a bond of the channel, with the charge −1", "note": "The step is C–H + H in a bond of the channel → bare C + H₂, in a cell of charge −1. In HSE06 and r²SCAN H282 starts on Si172 alone, and not midway in a bond.", "HSE06": 1.33, "HISS": 1.51, "r²SCAN": 1.15}, {"member": "a proton on an anion", "note": "The step is C–H + H on an anion → bare C + H₂, in a cell of charge +1. In r²SCAN another route's start, with the reactants placed otherwise, lies 0.26 eV under this one's, so the barrier from there is that much higher.", "HSE06": 1.07, "HISS": 1.19, "r²SCAN": 0.82}], "agreement": {"margin": 0.05, "all methods": {"on_each_member's_sign": {"agree": 3, "disagree": 0}, "on_each_pair's_order": {"agree": 2, "disagree": 0, "too_close_to_tell": 1}}, "HISS against HSE06": {"on_each_member's_sign": {"agree": 3, "disagree": 0}, "on_each_pair's_order": {"agree": 3, "disagree": 0}, "mean_difference": 0.157, "mean_absolute_difference_as_percent_of_the_mean_size": 14.2, "mean_absolute_difference_in_changes_between_members_as_percent_of_their_mean_size": 14.6}, "r²SCAN against HSE06": {"on_each_member's_sign": {"agree": 3, "disagree": 0}, "on_each_pair's_order": {"agree": 2, "disagree": 0, "too_close_to_tell": 1}, "mean_difference": -0.16, "mean_absolute_difference_as_percent_of_the_mean_size": 14.5, "mean_absolute_difference_in_changes_between_members_as_percent_of_their_mean_size": 48.8}}}]}